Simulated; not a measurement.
{"series": "Wet etching by HF, with 1 further water molecule: M(OH)₂(H₂O)–PH₂", "what_changes": "the element M", "about": "These values are gathered from the members' own records, and the series may have further members that aren't given here. A pair of members is compared in the methods that have both. The methods disagree on it if two put it in opposite orders, each by more than any stated margin, and it's otherwise too close to tell if one is within that margin. Signs are counted likewise. A percentage is null where the mean size is within the margin. Agreement between methods doesn't show that they're right.", "quantities": [{"quantity": "the free-energy barrier at 25 °C, in kJ/mol, as the largest rise from the separate reactants, their complex or an intermediate", "methods_and_checks": ["Each cluster is a free molecule, whose name gives the bond that breaks after a dash, or as atoms 1 and 2 of its SMILES, and one step's rate isn't a film's etch rate. The functionals' values are def2-TZVPD single points by PySCF 2.15.1, in SMD water unless another continuum is named, on B3LYP-D4's structures, which a learned potential proposed, and with B3LYP-D4's vibrations. Any CCSD(T) is Psi4 1.11's DLPNO, with MP2's correction to the basis limit and ωB97M-V's solvation. The separate reactants are the cluster alone, and the etchant with its waters, each at 1 mol/L but for water, which is pure. Every method's barrier is along the path whose top is the lowest found by ωB97M-V, though it may start from a minimum beside that path, and every method's highest free energy is on that same path, which needn't be the lowest by the other methods. These calculations missed their check against measurements. ωB97M-V's barriers are 13 kJ/mol (17%) off on average for molecules in water, and order 49 of 53 clearly different pairs rightly, but its differences are about as far off as the measured ones are large. Against films' etch rates it's 27 kJ/mol (30%) off for Si, Ge and their compounds, and 44 (54%) too low for metals' oxides. It orders only 24 of 35 clear pairs of films rightly, and wrongly makes nitride faster than silica in dilute HF, and Ge slower than Si in H₂O₂.", "A metal starts with at most four neighbours here, fewer than it has in many solids, and so may react far more easily than its film. Its levels include its uptake of water, which is taken to be fast, so they aren't like for like with a nonmetal's. It can take up only the case's own few waters, which it shares with any second metal, so it may still have too few."], "members": [{"member": "Ga(OH)₂(H₂O)–PH₂", "note": "Binding first.", "ωB97M-V": 69.9, "PBE0-D3(BJ)": 57.7, "r²SCAN-D4": 53.9, "LC-ωPBE-D3(BJ)": 55.0, "CCSD(T)": 71.4, "ωB97M-V in C-PCM": 72.5}, {"member": "In(OH)₂(H₂O)–PH₂", "note": "Binding first.", "ωB97M-V": 95.7, "r²SCAN-D4": 86.2, "LC-ωPBE-D3(BJ)": 78.3, "CCSD(T)": 97.4, "ωB97M-V in C-PCM": 100.5}]}, {"quantity": "the path's highest free energy above the separate reactants at 25 °C, in kJ/mol", "methods_and_checks": ["Each cluster is a free molecule, whose name gives the bond that breaks after a dash, or as atoms 1 and 2 of its SMILES, and one step's rate isn't a film's etch rate. The functionals' values are def2-TZVPD single points by PySCF 2.15.1, in SMD water unless another continuum is named, on B3LYP-D4's structures, which a learned potential proposed, and with B3LYP-D4's vibrations. Any CCSD(T) is Psi4 1.11's DLPNO, with MP2's correction to the basis limit and ωB97M-V's solvation. The separate reactants are the cluster alone, and the etchant with its waters, each at 1 mol/L but for water, which is pure. Every method's barrier is along the path whose top is the lowest found by ωB97M-V, though it may start from a minimum beside that path, and every method's highest free energy is on that same path, which needn't be the lowest by the other methods. These calculations missed their check against measurements. ωB97M-V's barriers are 13 kJ/mol (17%) off on average for molecules in water, and order 49 of 53 clearly different pairs rightly, but its differences are about as far off as the measured ones are large. Against films' etch rates it's 27 kJ/mol (30%) off for Si, Ge and their compounds, and 44 (54%) too low for metals' oxides. It orders only 24 of 35 clear pairs of films rightly, and wrongly makes nitride faster than silica in dilute HF, and Ge slower than Si in H₂O₂.", "A metal starts with at most four neighbours here, fewer than it has in many solids, and so may react far more easily than its film. Its levels include its uptake of water, which is taken to be fast, so they aren't like for like with a nonmetal's. It can take up only the case's own few waters, which it shares with any second metal, so it may still have too few."], "members": [{"member": "Ga(OH)₂(H₂O)–PH₂", "ωB97M-V": 43.8, "PBE0-D3(BJ)": 27.3, "r²SCAN-D4": 20.3, "LC-ωPBE-D3(BJ)": 30.4, "CCSD(T)": 51.6, "ωB97M-V in C-PCM": 37.5}, {"member": "In(OH)₂(H₂O)–PH₂", "ωB97M-V": 66.2, "r²SCAN-D4": 49.5, "LC-ωPBE-D3(BJ)": 52.5, "CCSD(T)": 74.0, "ωB97M-V in C-PCM": 65.3}]}, {"quantity": "the free energy of the whole reaction with the neutral reagent, between separate molecules with no explicit water at 25 °C, in kJ/mol", "methods_and_checks": ["Each cluster is a free molecule, whose name gives the bond that breaks after a dash, or as atoms 1 and 2 of its SMILES, and one step's rate isn't a film's etch rate. The functionals' values are def2-TZVPD single points by PySCF 2.15.1, in SMD water unless another continuum is named, on B3LYP-D4's structures, which a learned potential proposed, and with B3LYP-D4's vibrations. Any CCSD(T) is Psi4 1.11's DLPNO, with MP2's correction to the basis limit and ωB97M-V's solvation. The separate reactants are the cluster alone, and the etchant with its waters, each at 1 mol/L but for water, which is pure.", "Against eight measured equilibria, ωB97M-V's net reactions are 28 kJ/mol (109%) too favourable for the four in which HF replaces a borate's OH, and 6 (47%) off on average for the rest.", "Against the NBS tables (Wagman et al., J. Phys. Chem. Ref. Data 11, Suppl. 2, 1982), ωB97M-V in SMD hydrates a lone HF 14 kJ/mol (43%) too weakly, and a water 4 kJ/mol (16%) too strongly, which by itself makes the side with HF too high."], "members": [{"member": "Ga(OH)₂(H₂O)–PH₂", "ωB97M-V": -60.4, "PBE0-D3(BJ)": -49.2, "r²SCAN-D4": -60.1, "LC-ωPBE-D3(BJ)": -59.2, "CCSD(T)": -55.8, "ωB97M-V in C-PCM": -59.9}, {"member": "In(OH)₂(H₂O)–PH₂", "ωB97M-V": -19.4, "PBE0-D3(BJ)": -7.4, "r²SCAN-D4": -18.3, "LC-ωPBE-D3(BJ)": -23.5, "CCSD(T)": -17.1, "ωB97M-V in C-PCM": -15.3}], "agreement": {"margin": 4.0, "all methods": {"on_each_member's_sign": {"agree": 2, "disagree": 0}, "on_each_pair's_order": {"agree": 1, "disagree": 0}}, "PBE0-D3(BJ) against ωB97M-V": {"on_each_member's_sign": {"agree": 2, "disagree": 0}, "on_each_pair's_order": {"agree": 1, "disagree": 0}, "mean_difference": 11.6, "mean_absolute_difference_as_percent_of_the_mean_size": 29.1, "mean_absolute_difference_in_changes_between_members_as_percent_of_their_mean_size": 2.0}, "r²SCAN-D4 against ωB97M-V": {"on_each_member's_sign": {"agree": 2, "disagree": 0}, "on_each_pair's_order": {"agree": 1, "disagree": 0}, "mean_difference": 0.7, "mean_absolute_difference_as_percent_of_the_mean_size": 1.8, "mean_absolute_difference_in_changes_between_members_as_percent_of_their_mean_size": 2.0}, "LC-ωPBE-D3(BJ) against ωB97M-V": {"on_each_member's_sign": {"agree": 2, "disagree": 0}, "on_each_pair's_order": {"agree": 1, "disagree": 0}, "mean_difference": -1.45, "mean_absolute_difference_as_percent_of_the_mean_size": 6.6, "mean_absolute_difference_in_changes_between_members_as_percent_of_their_mean_size": 12.9}, "CCSD(T) against ωB97M-V": {"on_each_member's_sign": {"agree": 2, "disagree": 0}, "on_each_pair's_order": {"agree": 1, "disagree": 0}, "mean_difference": 3.45, "mean_absolute_difference_as_percent_of_the_mean_size": 8.6, "mean_absolute_difference_in_changes_between_members_as_percent_of_their_mean_size": 5.6}, "ωB97M-V in C-PCM against ωB97M-V": {"on_each_member's_sign": {"agree": 2, "disagree": 0}, "on_each_pair's_order": {"agree": 1, "disagree": 0}, "mean_difference": 2.3, "mean_absolute_difference_as_percent_of_the_mean_size": 5.8, "mean_absolute_difference_in_changes_between_members_as_percent_of_their_mean_size": 8.8}}}]}